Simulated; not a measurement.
{"formula": "TlCeCoS3", "space_group": "P2_1/m", "property": "magnetic ground state among collinear orders", "method": {"name": "r²SCAN+rVV10", "program": "dft", "known_error": "On compounds of Ce, Yb and the actinides in our tests, it told rightly whether a magnet has a net moment or is an antiferromagnet in 29 of 41, and gave moments to 30 of 43 that have no magnetic order. Its competing phases and elements may have used any of our builds. Put on one zero, their energies agreed within 0.13 meV per atom in nine of ten, but about one magnetic run in fifty ended in another state."}, "notes": ["The moments are spins alone, and a site's is that within a sphere whose radius is about 0.4 of its atom's shortest bond.", "A label such as S3 counts that element's sites, in the structure's order.", "The values with spin–orbit coupling rest on a further run, with no atom moved and the spins started along c. All the others leave it out. A small change in Ce's spin doesn't show that the coupling matters little.", "r²SCAN leaves the 4f electron of trivalent Ce at the Fermi level, which can make an insulator a metal. A partly filled 4f shell has several states in r²SCAN, and a calculation can end in one that is up to 0.1 eV per atom above the lowest.", "Plain r²SCAN's moments in the antiferromagnetic metals that we tested were about right where the measured ones are large, but 1 to 2 μB too high where those are about 2 μB or less. Plain r²SCAN also gives moments, small or large, to many metals that have no magnetic order.", "Without a U, r²SCAN+rVV10 can turn an insulating sulfide or selenide with moments into a metal, as r²SCAN did GaV₄S₈ in our tests, though most such metals had no gap in HSE06 either.", "The moment on Ce is the spin alone, without the orbital moment, which opposes the spin and is usually larger."], "caution": "Some of these results are doubtful; see the notes after them.", "values": {"magnetic_order": "antiferromagnetic", "kind_of_order_is_decided_in_this_method": true, "net_moment_μB_per_formula_unit": 0.0, "site_moments_μB": {"Ce": [0.61, -0.61], "Co": [1.9, -1.9], "S3": [0.04, -0.04]}, "with_spin_orbit": {"sizes_of_spin_moments_μB": {"Ce": 0.05, "Co": 1.88}}, "without_it_on_the_same_k_points": {"sizes_of_spin_moments_μB": {"Ce": 0.61, "Co": 1.9}}, "list_of_orders": [{"order": "spins opposed in half of the Co–Co pairs at 2.71 Å, none of the Ce–Co pairs at 4.48 Å, none at 6.28 Å and all at 7.08 Å", "energy_meV_per_magnetic_atom": -36}, {"order": "spins opposed in half of the Co–Co pairs at 2.71 Å, none of the Ce–Co pairs at 4.48 Å, all at 6.28 Å and none at 7.08 Å", "energy_meV_per_magnetic_atom": -35}, {"order": "the ground state's order (spins opposed in half of the Co–Co pairs at 2.71 Å, none of the Ce–Co pairs at 4.48 Å, none at 6.28 Å and none at 7.08 Å)", "energy_meV_per_magnetic_atom": -35}, {"order": "spins opposed in all of the Co–Co pairs at 2.71 Å, none of the Ce–Co pairs at 4.48 Å, none at 6.28 Å and none at 7.08 Å", "energy_meV_per_magnetic_atom": -30}, {"order": "parallel spins", "energy_meV_per_magnetic_atom": 0}]}, "structure": {"cell": {"a": 8.764, "b": 4.014, "c": 8.969, "beta": 105.5}, "sites": [["Tl", "2e", 0.1865, 0.25, 0.2124], ["Ce", "2e", 0.6746, 0.25, 0.1643], ["Co", "2e", 0.0868, 0.25, 0.5786], ["S", "2e", 0.1158, 0.25, 0.8492], ["S", "2e", 0.5488, 0.25, 0.8416], ["S", "2e", 0.8186, 0.25, 0.4829]], "relaxed_in": "r²SCAN+rVV10", "starting_structure": "a calculated one from the Alexandria database"}, "ground_state": {"method": "r²SCAN+rVV10", "program": "dft", "energy_above_hull_meV_per_atom": 70}, "notes_on_the_results": {"notes": ["By their coarse meshes of k-points, the list's energies can be several meV off.", "Co spins are opposed in half of the Co–Co pairs at 2.68 Å. Ce spins are opposed in all of the Ce–Ce pairs at 4.01 Å and in half at 4.16 Å. The spins form (010) layers 2.0 Å apart, two up and two down.", "This is the lowest state found from 27 collinear starts. The list's distances and energies, per Ce or Co atom, are from rougher runs with fewer k-points, on the structure relaxed from parallel spins. With the two compared states relaxed and with the full k-points, this state lies 35 meV per Ce or Co atom below parallel spins. The order that is lowest in the list ends 0.7 meV per Ce or Co atom above this one. The list leaves out further states, from −35 up.", "Spin–orbit coupling takes the ground state's density of states at the Fermi level from 0.92 to 1.15 per eV per atom. So large a change may come from a sharp peak, and is then unreliable."]}}